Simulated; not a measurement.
{"formula": "Gd4C2Br3", "space_group": "Pnma", "property": "plasma frequency and Fermi velocity", "method": {"name": "r²SCAN", "program": "The DFT code and BoltzTraP2 26.3.1", "known_error": "In our tests on 28 metals, its plasma frequencies missed the measured ones by 13% in the median and were mostly too high, most of all in the magnets Fe and FeSn, at 1.7 and 2.6 times the measured."}, "notes": ["BoltzTraP2 interpolated the bands from 4650 irreducible k-points. The sums over the Fermi surface are at 300 K, without spin–orbit coupling. The plasma frequency is Drude's, unscreened. All electrons are taken to have one mean free path λ, which isn't calculated. Correlations that make electrons heavier are left out.", "These are the figures of the magnetic order that is given, and can change much with that order.", "The remaining notes are on the crystal's structure and ground state.", "Without a U, r²SCAN can turn an insulating oxide or halide with moments into a metal.", "r²SCAN can choose the wrong magnetic order in a metal."], "caution": "Some of these results are doubtful; see the notes after them.", "values": {"plasma_frequency_eV": 1.93, "rms_fermi_velocity_1e5_m_per_s": 4.06, "resistivity_times_mean_free_path_1e-16_ohm_m2": 59.8, "lowest_plasma_frequency_eV": 0.06, "highest_plasma_frequency_eV": 2.52, "resistivity_times_mean_free_path_along_best_axis_1e-16_ohm_m2": 35.4, "resistivity_times_mean_free_path_along_worst_axis_1e-16_ohm_m2": null}, "structure": {"cell": {"a": 10.9, "b": 3.737, "c": 20.598}, "sites": [["Gd", "4c", 0.1045, 0.25, 0.1704], ["Gd", "4c", 0.1291, 0.25, 0.7559], ["Gd", "4c", 0.1313, 0.25, 0.9206], ["Gd", "4c", 0.1363, 0.25, 0.3313], ["C", "4c", 0.3713, 0.25, 0.3447], ["C", "4c", 0.3807, 0.25, 0.749], ["Br", "4c", 0.3687, 0.25, 0.142], ["Br", "4c", 0.3699, 0.25, 0.5458], ["Br", "4c", 0.3848, 0.25, 0.9452]], "relaxed_in": "r²SCAN", "starting_structure": "a measured one from the Crystallography Open Database"}, "ground_state": {"method": "r²SCAN", "program": "dft", "energy_above_hull_meV_per_atom": 0, "magnetic_order": "antiferromagnetic", "kind_of_order_is_decided_in_this_method": false}, "notes_on_the_results": {"notes": ["The plasma frequency is 2.52 eV along b, 2.19 along a and 0.06 along c, with a root mean square of 1.93. On their own k-mesh, these sums have 0.20 states per eV and atom at the Fermi level.", "The resistivity times λ is 35.4 × 10⁻¹⁶ Ω m² along b, 45.6 along a and 38000 along c, with a harmonic mean of 59.8. A product of over 999 isn't given as a value, since it is only rough, and the k-mesh's noise can make it far too low.", "A plasma frequency under 0.2 eV may be mostly the k-mesh's noise.", "The remaining notes are on the crystal's structure and ground state.", "The magnetic order is undecided, since the lowest states are too close to rank with confidence."]}, "run_times": {"this_property": ["r²SCAN single point with band energies, 30 runs (36 atoms, 112 k-points, spin-polarised): from 4.0 min (bands at 60 k-points) to 46 min (bands at 320 k-points) on 16 vCPUs, summing to 10 h.", "BoltzTraP2, band interpolation and Boltzmann transport, 6 runs (36 atoms, 12 bands): from 3 s (30 irreducible k-points) to 30 s (2,205 irreducible k-points) on 4 vCPUs (AMD EPYC), summing to 54 s.", "BoltzTraP2, band interpolation and Boltzmann transport (36 atoms, 12 bands, 4,650 irreducible k-points): 97 s on 32 vCPUs (AMD EPYC).", "Together these used 163 vCPU-hours."]}}